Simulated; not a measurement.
{"formula": "SrCu2GeS4", "space_group": "P3_221", "property": "dielectric response", "method": {"name": "r²SCAN perturbation theory, at 0 K", "program": "our DFT code", "known_error": "In our tests against measurements, in r²SCAN, electronic permittivities over 5, in transition metals' compounds, were typically 16% too high (12 crystals), and static ones under 20 in those compounds were 13% off (10, mostly measured at room temperature)."}, "notes": ["Our six compounds of Cu had electronic permittivities 15 to 38% too high.", "The indices and the reflectance, at normal incidence, hold well below the gap and above the vibrations, and the polarisability is by Clausius and Mossotti's relation. A single permittivity is a mean over directions, and the single index and the reflectance follow from the mean electronic permittivity. The principal indices are listed lowest first, and the birefringence is their spread.", "Tensors have x along a and y in the plane of a and b, and a Born tensor is that of the atom at its site's listed position, with a row for each direction of the field. An element's sites are numbered in the structure's order.", "The listed frequencies are harmonic, at Γ and transverse, with each degenerate set given once. Stability away from Γ wasn't calculated.", "The static permittivity is for a cell that keeps its shape, so it leaves out any part from a piezoelectric strain.", "The remaining notes are on the crystal's structure and ground state.", "r²SCAN puts Cu's and Ag's filled d levels too high, so such a compound's gap is typically 0.6 to 1.1 eV too narrow, and can close."], "caution": "Some of these results are doubtful; see the notes after them.", "values": {"static_permittivity": 10.9, "electronic_permittivity": 6.95, "ionic_permittivity": 3.98, "refractive_index": 2.64, "principal_refractive_indices": [2.633, 2.639, 2.639], "birefringence": 0.007, "reflectance_below_the_gap": 0.203, "electronic_polarisability_Å3_per_formula_unit": 26.3, "static_permittivity_tensor": [[11.0, 0, 0], [0, 11.0, 0], [0, 0, 10.7]], "electronic_permittivity_tensor": [[6.97, 0, 0], [0, 6.97, 0], [0, 0, 6.93]], "born_charges_e": [{"site": "Sr", "mean": 2.67, "tensor": [[2.21, 0, 0], [0, 2.96, 0.48], [0, 0.13, 2.85]]}, {"site": "Cu", "mean": 0.62, "tensor": [[0.6, 0.1, -0.05], [-0.14, 0.54, -0.08], [0.08, 0.1, 0.73]]}, {"site": "Ge", "mean": 2.85, "tensor": [[2.68, 0, 0], [0, 3.29, -0.67], [0, -0.32, 2.58]]}, {"site": "S1", "mean": -1.74, "tensor": [[-1.76, 0.02, 0.16], [0.13, -1.5, -0.44], [0.24, -0.5, -1.96]]}, {"site": "S2", "mean": -1.65, "tensor": [[-2.17, -0.02, -0.09], [0.16, -1.28, -0.22], [-0.16, -0.15, -1.49]]}], "infrared_active_frequencies_cm-1": [55, 65, 69, 77, 82, 86, 97, 99, 104, 108, 114, 116, 133, 135, 136, 151, 155, 167, 174, 186, 203, 208, 216, 266, 277, 280, 284, 302, 311, 352, 382, 384, 388, 400, 401], "permittivity_that_each_adds": [0.04, 0.0, 0.11, 0.04, 0.01, 0.38, 0.06, 0.0, 0.0, 0.2, 0.09, 0.0, 0.34, 0.06, 0.43, 0.19, 0.07, 0.1, 0.01, 0.06, 0.24, 0.28, 0.31, 0.1, 0.12, 0.1, 0.13, 0.03, 0.0, 0.0, 0.16, 0.05, 0.01, 0.06, 0.17], "other_optical_frequencies_cm-1": [49, 78, 85, 96, 121, 189, 199, 278, 283, 358, 396], "highest_polar_longitudinal_frequency_cm-1": 413}, "structure": {"cell": {"a": 6.138, "c": 15.208}, "sites": [["Sr", "3a", 0.4454, 0, "2/3"], ["Cu", "6c", 0.0752, 0.4237, 0.5782], ["Ge", "3b", 0.2854, 0, "1/6"], ["S", "6c", 0.0371, 0.5277, 0.948], ["S", "6c", 0.1022, 0.7674, 0.5022]], "relaxed_in": "r²SCAN", "starting_structure": "a measured one from the Crystallography Open Database"}, "ground_state": {"method": "r²SCAN", "program": "our DFT code", "energy_above_hull_meV_per_atom": 0, "magnetic_order": "none"}, "notes_on_the_results": {"notes": ["The k-mesh may be coarse for the vibrations. It wasn't refined further, since a small error in their forces would change the static permittivity by under 4%.", "Of the 3.98 that the ions add to the mean permittivity, 0.43 comes from the vibration at 136 cm⁻¹ (kinetic energy 31% Cu, 26% S, 24% Ge and 19% Sr), 0.38 from that at 86 cm⁻¹ (66% Sr and 28% Cu) and 0.34 from that at 133 cm⁻¹ (33% Ge, 25% Cu, 23% Sr and 19% S). The lowest vibration that adds 0.1 or more is at 69 cm⁻¹ (46% Sr, 31% Cu and 22% S), and adds 0.11. The polar vibrations' mean frequency, weighted by what each adds and taken over inverse squares, is 138 cm⁻¹. That leaves out those under 69 cm⁻¹, which together add only 0.04.", "The lowest optical vibration's kinetic energy is 39% Cu, 24% S, 23% Sr and 14% Ge, and the highest one's 76% S and 24% Ge.", "The remaining notes are on the crystal's structure and ground state.", "The crystal's relaxation began in space group P3_2 with 24 atoms in the primitive cell, and ended within 0.03 Å of the higher symmetry of space group P3_221.", "An estimate puts this formula's other structure higher. It rests on a stored DFT result in ABINIT's r²SCAN, shifted by a fit to the scale of our DFT code's r²SCAN. Only the shift depends on a structure that a learned potential relaxed."]}, "run_times": {"this_property": ["Our DFT code, r²SCAN DFPT Γ-point phonons, permittivity and Born charges with their ground state (24 atoms, 36 k-points, further k-points of its own for the field's response): 4.0 min on 16 vCPUs (Intel Xeon)."]}}